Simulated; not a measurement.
{"formula": "Ca4CuAu3", "space_group": "Pmm2", "property": "Bader charges", "method": {"name": "r²SCAN, with Bader's analysis of the density", "program": "our DFT code", "known_error": "In our tests on over 100 crystals, our DFT code's and VASP's mean charges of an element differed by 0.01 e in the median, and by about 0.3 e at most, in perchlorates, where our DFT code's match a calculation with all the electrons."}, "notes": ["Sites are numbered by element in the order of the structure's list, and are given only where an element's atoms differ by 0.05 e or more.", "A Bader charge is not an oxidation state: in a salt it's usually smaller, and in an alloy it also counts how the atoms share the space.", "Our own script averages the atoms' charges, and gives any maximum of the density on a bond between two like atoms of a non-metal or metalloid to those atoms.", "Electrons between the atoms, as in an electride, count as an atom's unless the density has a maximum there.", "The values leave out spin–orbit coupling."], "values": {"mean_charges_e": {"Ca": 1.38, "Cu": -1.01, "Au": -1.5}, "charges_of_unlike_sites_e": {"Au1": -1.62, "Au2": -1.43, "Au3": -1.45}, "mean_basin_volumes_Å3": {"Ca": 15.1, "Cu": 29.6, "Au": 36.4}}, "structure": {"cell": {"a": 4.061, "b": 4.485, "c": 10.937}, "sites": [["Ca", "1a", 0, 0, 0], ["Ca", "1b", 0, 0.5, 0.285], ["Ca", "1c", 0.5, 0, 0.5024], ["Ca", "1d", 0.5, 0.5, 0.7817], ["Cu", "1a", 0, 0, 0.7059], ["Au", "1b", 0, 0.5, 0.576], ["Au", "1c", 0.5, 0, 0.2232], ["Au", "1d", 0.5, 0.5, 0.0601]], "relaxed_in": "r²SCAN", "starting_structure": "a calculated one from the Alexandria database"}, "ground_state": {"method": "r²SCAN", "program": "our DFT code", "energy_above_hull_meV_per_atom": 22, "magnetic_order": "none"}, "run_times": {"this_property": ["Our DFT code, r²SCAN single point with Bader charges (8 atoms, 432 k-points): 44 s on 4 vCPUs (AMD EPYC)."]}}